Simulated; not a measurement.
{"title": "On HfF₄(-111), one Hf atom takes 1 Cl in exchange for the surface's halide", "sort": "ligand exchange", "process": "A model of a step in thermal atomic layer etching. Materials and reagents are varied systematically, so this pair needn't be a known or workable etch.", "surface": "HfF₄(-111). The reacting atom is one of the top Hf atoms, chosen for its low coordination. It starts with 6 F as neighbours, of which 2 F are terminal.", "notation": "Each energy is that of its equation's right side less the left, so it's negative where energy is released. What isn't in square brackets is a gas.", "series": [{"series": "On fluorides and fluorinated surfaces, a metal atom takes 1 Cl in exchange for the surface's halide", "what_changes": "the surface", "here": "HfF₄(-111)"}, {"series": "On surfaces of HfF₄, a metal atom takes 1 Cl in exchange for the surface's halide", "what_changes": "the face or the site", "here": "HfF₄(-111)"}, {"series": "On HfF₄(-111), one Hf atom takes 1 of an anionic ligand in exchange for the surface's halide", "what_changes": "the ligand", "here": "Cl"}, {"series": "On HfF₄(-111), one Hf atom takes one Cl after another", "what_changes": "their number", "here": 1}], "method": {"slab": "The slab was cut from the crystal, at r²SCAN+rVV10's lattice, as a stoichiometric and nonpolar one whose ending the learned potential PET-MAD chose. Both its sides were relaxed in r²SCAN+rVV10 before its lowest atoms were held. For this record DFT relaxed all but the 69 held atoms of the slab's 195 (Hf₃₉F₁₅₆), in a periodic cell of 12.51 by 15.25 Å at 111° (1.78 nm²) that is 35 Å high.", "dft": "Plane-wave PAW DFT in our DFT code, with a cutoff of 570 eV (around which the plane waves fade out), the Γ point alone, Gaussian smearing of 0.02 eV and a dipole correction. Each gas is one molecule in a box, at the same cutoff. Structures were converged on r²SCAN+rVV10's own forces, to 0.03 eV/Å unless a doubt says otherwise, by our optimiser, in which a learned potential only chooses the next point. Each energy is then a single point with a search for lower electronic states, magnetic ones included. The values in HSE06-D3(BJ), rev-vdW-DF2, RPBE and ωB97M-V are such single points on r²SCAN+rVV10's structures, and not those methods' own minima or saddles. RPBE has no dispersion term, so can put a state that dispersion binds, as it does a large adsorbed molecule, far too high.", "search": "Each changed surface was searched with the potential PET-MAD-S 1.6, learned from r²SCAN without spin, with D3(BJ) added, in 144 to 480 relaxations from random starts, short hot dynamics, ligands placed anew and hops of anions. Only forms in which every ligand is whole and bonded to the reacting atom, and no other metal atom has moved by over 1.6 Å, were counted. Those counts include a deeper search, from new starts and with more moves of anions, for the surface without its Hf atom and 4 F. The vacancy was also searched without the limit on moves, which gained 0.1 eV at most. Molecules' shapes and spins were searched with the learned potential OrbMol-v2. DFT relaxed the lowest one or few of each, and its own lowest is given. A lower form may exist.", "crystal": "The bulk crystal is HfF₄ in the space group C2/c, relaxed in r²SCAN+rVV10, with a 3×3×4 mesh of k-points."}, "known_errors": ["This sort missed our check against the temperatures at which chlorosilanes and TiCl₄ begin to etch fluoride powders, which tests only an order. Over 17 cases, the energy of an atom's whole removal from one flat face in r²SCAN+rVV10 put 28 of 38 like pairs (74%) in the measured order, where the mark was 75% and chance gives 50%. Those cases rest on seven slabs, and no other ligand or sort of surface was tested.", "A search with twice the effort and another seed led DFT to a form of one of the changed surfaces over 0.1 eV lower in 11 of 46 repeated cases (by up to 1.33 eV). Those repeats were made without any deeper search. On halides, slabs with 1.5 to 2.1 times the atoms changed 12 cases' energies by 0.076 eV on average (2.1% of their mean size), and by at most 0.22. VASP, on the same structures and where it found the same total moments, changed 26 cases' energies by 0.035 eV on average (1.3% of their mean size), and by at most 0.18. A finer k-mesh changed 24 cases' energies by 0.007 eV on average (0.2% of their mean size), and by at most 0.08.", "With two or more ligands on the atom, one search alone can miss a far lower form. ", "Molecules and crystals passed our check of the changes between like cases, against measured or tabulated enthalpies, which include the vibrations that these energies lack. r²SCAN+rVV10's mean errors, with their shares of the enthalpies' mean size, were 0.17 eV (5%) for 19 sublimations of halides, 0.10 eV (9%) for 13 gaseous dimers and adducts, 0.31 eV (33%) for 9 gas reactions that each exchange two to four F for Cl (half of it from InF₃ alone) and 0.33 eV (35%) for 4 reactions that form gaseous acetylacetonates. In the first two groups its values mostly lie above the enthalpies. On r²SCAN+rVV10's structures the four shares were 4, 8, 50 and 52% in HSE06-D3(BJ); 11, 10, 39 and 46% in rev-vdW-DF2; 43, 42, 41 and 53% in RPBE; 4, 5, 35 and 24% in ωB97M-V.", "Energies are electronic ones, extrapolated to no smearing, with no zero-point, thermal or entropy terms and no spin–orbit coupling. They hold for this slab and coverage, and the slab's size wasn't varied for this case.", "These are differences between minima. No barrier was calculated, nor any decomposition of the ligands, and each gas is the one written molecule, though some would condense or form larger ones."], "values": [{"quantity": "energy to take up the last ligand from its acid", "definition": "[the starting surface] + HCl → [the surface with 1 Cl on its Hf atom and 1 F fewer] + HF", "eV": {"r²SCAN+rVV10": 0.22, "HSE06-D3(BJ)": 0.13, "rev-vdW-DF2": 0.24, "RPBE": 0.3, "ωB97M-V": 0.21}, "agreement": "The 4 methods with dispersion agree on the sign, and span 0.11 eV, or 50% of r²SCAN+rVV10's value. RPBE, without dispersion, has the same sign as r²SCAN+rVV10."}, {"quantity": "energy for the atom to leave with its ligands", "definition": "[the surface with 1 Cl on its Hf atom and 1 F fewer] → [the surface without its Hf atom and 4 F] + HfF₃Cl", "eV": {"r²SCAN+rVV10": 2.92, "HSE06-D3(BJ)": 2.78, "rev-vdW-DF2": 2.31, "RPBE": 1.07, "ωB97M-V": 2.92}, "agreement": "The 4 methods with dispersion agree on the sign, and span 0.61 eV, or 21% of r²SCAN+rVV10's value. RPBE, without dispersion, has the same sign as r²SCAN+rVV10."}, {"quantity": "energy for the atom to leave as its plain halide", "definition": "[the starting surface] → [the surface without its Hf atom and 4 F] + HfF₄", "eV": {"r²SCAN+rVV10": 2.96, "HSE06-D3(BJ)": 2.79, "rev-vdW-DF2": 2.35, "RPBE": 1.16, "ωB97M-V": 2.95}, "agreement": "The 4 methods with dispersion agree on the sign, and span 0.61 eV, or 21% of r²SCAN+rVV10's value. RPBE, without dispersion, has the same sign as r²SCAN+rVV10."}, {"quantity": "energy of the whole removal from this site", "definition": "[the starting surface] + HCl → [the surface without its Hf atom and 4 F] + HfF₃Cl + HF", "eV": {"r²SCAN+rVV10": 3.14, "HSE06-D3(BJ)": 2.92, "rev-vdW-DF2": 2.55, "RPBE": 1.37, "ωB97M-V": 3.13}, "agreement": "The 4 methods with dispersion agree on the sign, and span 0.59 eV, or 19% of r²SCAN+rVV10's value. RPBE, without dispersion, has the same sign as r²SCAN+rVV10."}, {"quantity": "energy of the whole removal from the bulk crystal", "definition": "[one Hf atom's share of the bulk crystal] + HCl → HfF₃Cl + HF", "eV": {"r²SCAN+rVV10": 2.91, "HSE06-D3(BJ)": 2.5, "rev-vdW-DF2": 2.18, "RPBE": 0.69, "ωB97M-V": 2.95}, "agreement": "The 4 methods with dispersion agree on the sign, and span 0.77 eV, or 26% of r²SCAN+rVV10's value. RPBE, without dispersion, has the same sign as r²SCAN+rVV10."}, {"quantity": "energy to take up the last ligand from another reagent", "definition": "[the starting surface] + SiCl₄ → [the surface with 1 Cl on its Hf atom and 1 F fewer] + SiFCl₃", "eV": {"r²SCAN+rVV10": -0.32, "HSE06-D3(BJ)": -0.3, "rev-vdW-DF2": -0.24, "RPBE": -0.16, "ωB97M-V": -0.31}, "agreement": "The 4 methods with dispersion agree on the sign, and span 0.08 eV, or 25% of r²SCAN+rVV10's value. RPBE, without dispersion, has the same sign as r²SCAN+rVV10."}, {"quantity": "energy of the whole removal from this site by that reagent", "definition": "[the starting surface] + SiCl₄ → [the surface without its Hf atom and 4 F] + HfF₃Cl + SiFCl₃", "eV": {"r²SCAN+rVV10": 2.6, "HSE06-D3(BJ)": 2.48, "rev-vdW-DF2": 2.08, "RPBE": 0.91, "ωB97M-V": 2.61}, "agreement": "The 4 methods with dispersion agree on the sign, and span 0.53 eV, or 20% of r²SCAN+rVV10's value. RPBE, without dispersion, has the same sign as r²SCAN+rVV10."}], "states": {"about": "All of these are r²SCAN+rVV10's, unless a key names another method. An atom's number is its place in the cell, and a bonded neighbour is any atom within about 1.3 times the sum of the covalent radii. A slab's gap and edges are those of the whole thin slab at its k-points, surface states and underside included, so they aren't the material's own. Where a molecule has no bound empty level, its LUMO is a state of its box. The dipole is the whole cell's, and is positive where its positive end is on top. Numbers differ from state to state. Positions are those of the reacting atom, its ligands and their bonded neighbours, or of the atoms around a vacancy, with the vacuum along +z.", "each": [{"state": "the starting surface", "formula": "Hf₃₉F₁₅₆", "bonded_neighbours_Å": {"Hf13": "F174 1.88, F175 1.88, F153 2.07, F76 2.08, F77 2.09, F82 2.13"}, "bonds_that_tie_it_to_the_surface_Å": {"Hf13": [2.07, 2.08, 2.09, 2.13]}, "bader_charges_e": {"Hf13": 2.89}, "gap_eV": {"r²SCAN+rVV10": 6.02, "HSE06-D3(BJ)": 7.61}, "band_edges_from_the_vacuum_eV": {"r²SCAN+rVV10": {"highest_filled": -10.51, "lowest_empty": -4.49}, "HSE06-D3(BJ)": {"highest_filled": -11.7, "lowest_empty": -4.09}}, "dipole_e_Å": -0.11, "positions_Å": "Hf13 6.33 10.29 19.48; F76 5.63 12.05 18.63; F77 7.32 10.35 17.64; F82 4.81 9.64 18.13; F153 6.89 8.31 19.21; F174 7.81 11.00 20.38; F175 5.08 10.06 20.86"}, {"state": "the surface with 1 Cl on its Hf atom and 1 F fewer", "formula": "Hf₃₉ClF₁₅₅", "other_starts_relaxed_by_dft_lie_higher_by_eV": [0.31, 0.43], "bonded_neighbours_Å": {"Hf13": "F173 1.87, F174 2.06, F76 2.07, F77 2.08, F82 2.13, Cl195 2.32"}, "bonds_that_tie_it_to_the_surface_Å": {"Hf13": [2.06, 2.07, 2.08, 2.13]}, "ligands'_bonds_to_metal_atoms_Å": ["Cl: Cl195–Hf13 2.32"], "rise_from_its_starting_place_Å": 0.0, "bader_charges_e": {"Hf13": 2.81, "Cl195": -0.61}, "gap_eV": {"r²SCAN+rVV10": 4.66, "HSE06-D3(BJ)": 5.75}, "band_edges_from_the_vacuum_eV": {"r²SCAN+rVV10": {"highest_filled": -9.14, "lowest_empty": -4.48}, "HSE06-D3(BJ)": {"highest_filled": -9.83, "lowest_empty": -4.08}}, "dipole_e_Å": -0.1, "positions_Å": "Hf13 6.34 10.30 19.47; F76 5.63 12.05 18.63; F77 7.32 10.36 17.64; F82 4.83 9.66 18.12; F173 7.86 11.03 20.29; F174 6.91 8.33 19.20; Cl195 4.89 10.03 21.26"}, {"state": "HCl", "formula": "HCl", "bonded_neighbours_Å": {"H1": "Cl2 1.28"}, "bader_charges_e": {"H1": 0.29, "Cl2": -0.29}}, {"state": "HF", "formula": "HF", "bonded_neighbours_Å": {"H1": "F2 0.92"}, "bader_charges_e": {"H1": 0.72, "F2": -0.72}}, {"state": "the surface without its Hf atom and 4 F", "formula": "Hf₃₈F₁₅₂", "other_starts_relaxed_by_dft_lie_higher_by_eV": [0.0, 0.03, 0.03, 0.12], "bonded_neighbours_Å": {"F170": "Hf32 2.03, Hf9 2.42", "F75": "Hf35 2.17, Hf11 2.18", "Hf9": "8 F at 1.87 to 2.57", "Hf35": "F174 1.87, F149 2.04, F161 2.04, F155 2.13, F139 2.15, F75 2.17, F152 2.21", "Hf32": "F170 2.03, F152 2.04, F79 2.04, F80 2.07, F73 2.10, F154 2.11, F142 2.14", "F149": "Hf35 2.04, Hf20 2.21", "Hf20": "8 F at 1.90 to 2.27"}, "gap_eV": {"r²SCAN+rVV10": 6.05, "HSE06-D3(BJ)": 7.62}, "dipole_e_Å": 0.03, "positions_Å": "Hf9 4.80 12.93 17.19; Hf20 10.87 8.55 17.15; Hf32 4.08 8.89 16.50; Hf35 7.25 6.85 17.81; F75 7.18 8.93 17.17; F149 9.14 7.55 18.10; F170 4.79 10.53 17.47"}, {"state": "HfF₃Cl", "formula": "HfClF₃", "bonded_neighbours_Å": {"Hf1": "F3 1.88, F4 1.88, F2 1.88, Cl5 2.32"}, "bader_charges_e": {"Hf1": 2.69, "F2": -0.69, "F3": -0.69, "F4": -0.69, "Cl5": -0.63}, "homo_lumo_gap_eV": {"r²SCAN+rVV10": 7.18, "HSE06-D3(BJ)": 8.22}, "positions_Å": "Hf1 7.40 7.93 7.47; F2 7.18 8.09 9.33; F3 6.35 6.49 6.87; F4 6.77 9.51 6.66; Cl5 9.63 7.58 6.95"}, {"state": "HfF₄", "formula": "HfF₄", "bonded_neighbours_Å": {"Hf1": "F5 1.89, F2 1.89, F4 1.89, F3 1.89"}, "bader_charges_e": {"Hf1": 2.78, "F5": -0.69}}, {"state": "SiCl₄", "formula": "SiCl₄", "bonded_neighbours_Å": {"Si1": "Cl3 2.02, Cl2 2.02, Cl5 2.02, Cl4 2.02"}, "bader_charges_e": {"Si1": 3.03, "Cl5": -0.76}}, {"state": "SiFCl₃", "formula": "SiCl₃F", "bonded_neighbours_Å": {"Si1": "F2 1.57, Cl3 2.01, Cl4 2.01, Cl5 2.01"}, "bader_charges_e": {"Si1": 3.14, "F2": -0.86, "Cl5": -0.76}}]}, "run_times": ["r²SCAN+rVV10 relaxation in our DFT code, with the learned potential PET-MAD choosing the steps, 14 runs (190 to 195 atoms): 114 to 1,067 s each on 16 vCPUs (AMD EPYC, Intel Xeon).", "r²SCAN+rVV10 single point in our DFT code, with a search for lower electronic states, 14 runs (190 to 195 atoms): 252 to 568 s each on 16 vCPUs (AMD EPYC, Intel Xeon).", "search for low forms with the learned potential PET-MAD and D3(BJ), 6 runs (190 to 195 atoms): 2,137 to 8,924 s each on 16 vCPUs (AMD EPYC).", "rev-vdW-DF2 single point in our DFT code, with a search for lower electronic states, 4 runs (190 to 195 atoms): 109 to 279 s each on 16 vCPUs (AMD EPYC, Intel Xeon).", "RPBE single point in our DFT code, with a search for lower electronic states, 4 runs (190 to 195 atoms): 140 to 234 s each on 16 vCPUs (Intel Xeon).", "HSE06-D3(BJ) single point in our DFT code, with a search for lower electronic states, 2 runs (195 atoms): 30 to 31 s each on one H200.", "ωB97M-V single point in our DFT code, with a search for lower electronic states, 2 runs (195 atoms): 111 to 128 s each on one H200.", "search for a molecule's low forms with the learned potential OrbMol-v2, 6 runs (2 to 5 atoms): 9 to 18 s each on 8 vCPUs (AMD EPYC, Intel Xeon).", "r²SCAN+rVV10 relaxation of a molecule in our DFT code, with the learned potential OrbMol-v2 choosing the steps, 6 runs (2 to 5 atoms): 12 to 26 s each on 16 vCPUs (AMD EPYC).", "r²SCAN+rVV10 single point of a molecule in our DFT code, with a search for lower electronic states, 6 runs (2 to 5 atoms): 31 to 66 s each on 8 vCPUs (AMD EPYC).", "rev-vdW-DF2 single point of a molecule in our DFT code, with a search for lower electronic states, 6 runs (2 to 5 atoms): 18 to 26 s each on 8 vCPUs (AMD EPYC).", "RPBE single point of a molecule in our DFT code, with a search for lower electronic states, 6 runs (2 to 5 atoms): 9 to 14 s each on 8 vCPUs (AMD EPYC).", "HSE06-D3(BJ) single point of a molecule in our DFT code, with a search for lower electronic states, 4 runs (2 to 5 atoms): 17 to 28 s each on 8 vCPUs (AMD EPYC).", "ωB97M-V single point of a molecule in our DFT code, with a search for lower electronic states, 4 runs (2 to 5 atoms): 60 to 99 s each on 8 vCPUs (AMD EPYC).", "HSE06-D3(BJ) single point in our DFT code, with a search for lower electronic states, 2 runs (190 atoms): 33 to 35 s each on one H100.", "ωB97M-V single point in our DFT code, with a search for lower electronic states, 2 runs (190 atoms): 108 to 123 s each on one H100.", "HSE06-D3(BJ) single point of a molecule in our DFT code, with a search for lower electronic states, 2 runs (5 atoms): 11 to 14 s each on one H200.", "ωB97M-V single point of a molecule in our DFT code, with a search for lower electronic states, 2 runs (5 atoms): 16 to 17 s each on one H100.", "r²SCAN+rVV10 single point of the bulk crystal in our DFT code, with a search for lower electronic states (30 atoms): 32 s on 16 vCPUs (AMD EPYC).", "rev-vdW-DF2 single point of the bulk crystal in our DFT code, with a search for lower electronic states (30 atoms): 13 s on 16 vCPUs (AMD EPYC).", "RPBE single point of the bulk crystal in our DFT code, with a search for lower electronic states (30 atoms): 12 s on 16 vCPUs (AMD EPYC).", "HSE06-D3(BJ) single point of the bulk crystal in our DFT code, with a search for lower electronic states (30 atoms): 26 s on one H200.", "ωB97M-V single point of the bulk crystal in our DFT code, with a search for lower electronic states (30 atoms): 43 s on one H200."]}